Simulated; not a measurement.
{"material": "amorphous SiO₂/largely crystalline HfO₂ with an oxide layer of 75% Al and 25% Y", "family": "dipole layers between amorphous silica and largely crystalline hafnia", "design": {"dopant": "Al", "codopant": "Y", "share": 25}, "added_cations_1e14_per_cm2": {"Al": 5.44, "Y": 1.81}, "method": "Learned potentials made this structure. NEP89 quenched the two films, and PET-MAD relaxed them, and then, with every mass set to 25 u, melted the middle of the stack at 5000 K, held it at 3200 K for 4.5 ps, cooled it to 1400 K in 9 ps and then to 100 K, and relaxed it. r²SCAN at 500 eV (PAW, Γ point, dipole correction) then relaxed it for up to 12 steps, towards 0.12 eV/Å. Atoms tagged 0 stayed where the potentials put them, and those tagged 2 moved as one body. The undoped stacks' and crystalline oxides' values were calculated beforehand in the DFT code, with the same PAW files. A threshold shift is the vacuum step of a blank, which is the same stack with a layer of HfO₂, less this stack's.", "check_against_measurements": "This method missed its check: for six elements, differences between mean shifts were 0.32 V off, where 0.25 was allowed and predicting no change gives 0.44. That supports a large change's direction, and not its size. The other quantities are unchecked. Measured with Al alone, in other stacks: +40 mV for each 10¹⁴/cm² (Suarez-Segovia et al., IEEE Electron Device Letters), and +0.12 V for 0.56 nm of its oxide (Zheng et al., IEEE Transactions on Electron Devices, 2022). Measured with Y alone, in other stacks: −0.14 V for 0.1 nm of its oxide, and −0.22 V for 0.7 nm (Zheng et al., IEEE Transactions on Electron Devices, 2022).", "limits": "There is no silicon channel, gate metal or fixed charge, and the layer was put at the interface by hand. The potentials have no explicit long-range electrostatics. PET-MAD's energies favour large dipoles more than r²SCAN's do, so it probably exaggerates differences between layers. The slab's free faces can set its gap. The melt's height is fixed by an assumed volume for each oxide, which the added thickness mostly repeats.", "note": "This is one small glass. Its step scatters from glass to glass by 0.6 to 1.2 V, depending on the layer, so only the mean of many is a prediction. A state's shares are as the DFT code divides it among the atoms, and another division would give other shares.", "zero_of_the_shifts": "The blank only adds HfO₂ to HfO₂, which should shift nothing, yet its vacuum step lies 0.26 ± 0.05 V from that of the stack with no layer, for an unknown cause. So the zero of these shifts is unsure by about that much, and those from the blank were mostly more negative than the measured ones. This layer's mean shift is negative from the blank and positive from the stack with no layer, so the calculation doesn't show which way it moves a threshold.", "threshold_shift_of_all_cells_V": {"mean": -0.074, "standard_error": 0.081, "cells": 128, "mean_from_the_stack_with_no_layer": 0.19}, "r2SCAN": {"vacuum_step_hafnia_less_silica_eV": -1.277, "slab_gap_eV": 3.586, "highest_filled_state_shares": {"O": 0.94, "Si": 0.0, "Hf": 0.01, "Y": 0.0, "Al": 0.04}, "lowest_empty_state_shares": {"O": 0.41, "Si": 0.0, "Hf": 0.58, "Y": 0.0, "Al": 0.0}, "threshold_shift_V": 0.132, "largest_force_left_eV_per_angstrom": 0.072, "dopants": {"Al": {"effective_coordination_number": 4.32, "oxygen_bond_angstrom": 1.799, "share_of_its_oxygens_on_Si": 0.4, "share_of_its_oxygens_on_Hf": 0.45}, "Y": {"effective_coordination_number": 5.38, "oxygen_bond_angstrom": 2.294, "share_of_its_oxygens_on_Si": 0.11, "share_of_its_oxygens_on_Hf": 0.78}}, "Si_O_Si_bridges": 43, "oxygens_on_one_Si": 10, "O_O_bonds": 0}, "structure_from_the_learned_potentials": {"cell_angstrom": [10.5, 10.5, 29.0], "elements": "O O O O O O O O O Si O O Si Si O Si Si Si O O O O O O O Si O O O O O Si O O O O O O O O O O Si Si Si O Si O O O Si O O O Si Si O O Si Si Si O Si O Si Si O O Si O Si Si O Hf O O Hf Hf Hf O O Hf Hf O O O O Hf O O O O Hf Hf Hf Hf Hf O O O O Hf Hf O O O Hf O Hf O O O Hf Hf O O Hf O O Hf O Hf O O O Hf Hf O O O O O O Hf O O O O O O O O O O O O Y Al O O O Al Al O O O O Y O O Al Al Al O", "tags": "01101110110101000101001000100111001000011100110111111101000100000100111121112212122111121122111111222112222212221121222222121221111122122212111111111111111111111111", "positions_angstrom": [[2.528, 2.356, 7.974], [2.318, 8.498, 11.137], [0.089, 0.784, 14.846], [9.384, 2.866, 5.701], [2.04, 1.941, 12.501], [0.393, 3.942, 11.961], [9.762, 8.904, 13.873], [5.701, 1.542, 8.359], [4.375, 1.958, 10.717], [1.499, 7.555, 10.146], [9.777, 0.232, 5.97], [1.337, 6.055, 10.758], [1.121, 2.605, 8.748], [0.431, 9.682, 14.643], [4.651, 5.591, 5.431], [5.046, 5.304, 8.585], [5.757, 1.38, 6.746], [9.095, 8.752, 9.729], [10.267, 6.33, 7.786], [7.589, 2.71, 13.135], [6.161, 8.542, 8.088], [0.676, 4.146, 8.591], [3.771, 7.924, 13.242], [8.3, 8.687, 6.419], [2.06, 7.514, 8.572], [2.782, 2.344, 6.355], [3.675, 10.376, 12.143], [6.246, 7.569, 5.646], [6.214, 5.723, 7.554], [8.526, 9.551, 11.045], [10.487, 8.108, 10.133], [10.459, 5.393, 11.357], [2.756, 3.814, 5.667], [6.211, 10.37, 6.272], [7.124, 2.181, 10.511], [10.495, 1.789, 7.906], [9.468, 9.701, 8.425], [2.093, 6.323, 6.262], [4.251, 1.66, 6.133], [6.08, 8.783, 10.852], [1.164, 2.029, 10.213], [7.954, 7.588, 9.51], [6.706, 8.83, 6.592], [8.045, 3.649, 6.287], [2.862, 9.036, 12.591], [7.047, 0.468, 12.449], [3.29, 5.213, 6.25], [7.088, 8.512, 13.312], [0.572, 9.205, 16.209], [5.228, 6.594, 9.615], [3.63, 1.48, 12.122], [5.465, 3.973, 9.425], [9.633, 1.685, 11.798], [9.751, 6.266, 12.476], [1.117, 7.121, 7.3], [8.004, 1.828, 11.842], [1.428, 1.684, 5.706], [7.371, 4.934, 5.459], [9.78, 4.975, 8.553], [0.656, 2.385, 11.696], [6.162, 5.963, 5.948], [6.855, 2.518, 6.311], [9.676, 9.382, 6.854], [8.59, 4.231, 7.727], [10.389, 1.69, 6.274], [6.319, 7.826, 9.528], [3.717, 4.89, 7.78], [0.492, 8.458, 6.609], [6.932, 7.909, 14.864], [9.402, 5.166, 10.112], [5.639, 2.395, 9.759], [7.165, 9.353, 11.941], [3.547, 9.087, 23.569], [3.754, 4.142, 17.698], [7.057, 2.743, 19.84], [5.457, 5.373, 17.952], [1.798, 2.687, 23.139], [1.798, 7.936, 23.136], [10.376, 4.052, 17.904], [7.05, 6.646, 23.505], [3.801, 2.951, 16.106], [3.547, 5.272, 22.038], [5.298, 7.935, 23.137], [10.498, 0.222, 19.864], [6.496, 1.546, 15.371], [4.579, 2.029, 13.302], [7.097, 5.485, 19.924], [0.052, 0.022, 22.038], [0.022, 5.384, 19.864], [3.562, 5.886, 19.972], [0.046, 3.837, 23.562], [5.297, 9.402, 21.749], [1.902, 1.753, 19.425], [5.301, 1.529, 19.45], [5.365, 6.765, 19.411], [0.178, 9.434, 18.212], [7.041, 4.134, 18.385], [7.154, 7.942, 19.452], [0.049, 6.648, 23.505], [3.549, 1.397, 23.511], [1.799, 4.151, 21.747], [6.992, 9.376, 18.0], [3.473, 9.44, 17.343], [8.8, 9.406, 21.745], [1.8, 1.424, 21.557], [8.801, 6.677, 21.551], [8.798, 2.685, 23.132], [0.049, 9.089, 23.563], [8.771, 1.517, 19.439], [7.045, 3.835, 23.558], [5.295, 1.423, 21.551], [7.049, 1.396, 23.502], [8.884, 6.825, 19.417], [1.682, 6.664, 19.324], [5.298, 6.674, 21.553], [8.789, 0.237, 17.75], [5.296, 2.686, 23.132], [8.797, 4.154, 21.744], [8.804, 1.426, 21.549], [0.048, 5.271, 22.037], [1.801, 6.673, 21.553], [7.048, 0.019, 22.036], [10.485, 7.983, 19.696], [3.548, 3.838, 23.564], [2.741, 5.88, 17.689], [7.047, 5.271, 22.036], [3.548, 0.02, 22.042], [10.476, 2.705, 19.459], [5.635, 2.802, 17.716], [3.061, 8.01, 16.043], [1.807, 3.3, 17.851], [3.551, 0.382, 19.87], [1.801, 9.4, 21.745], [8.799, 7.938, 23.133], [7.05, 0.178, 19.809], [3.548, 6.646, 23.508], [0.048, 1.396, 23.508], [5.296, 4.152, 21.742], [5.011, 8.359, 18.232], [7.049, 9.087, 23.562], [3.696, 2.892, 19.387], [8.982, 8.095, 17.668], [8.551, 2.87, 17.778], [8.596, 5.462, 17.696], [8.297, 6.96, 15.087], [0.255, 6.648, 15.224], [8.812, 1.64, 15.869], [5.003, 1.567, 16.372], [5.655, 6.99, 15.015], [6.95, 9.064, 16.01], [5.412, 0.314, 17.741], [9.71, 7.17, 13.913], [1.866, 6.482, 16.159], [10.409, 3.147, 16.104], [2.95, 5.663, 15.057], [1.678, 0.567, 17.799], [3.634, 0.422, 15.959], [1.862, 1.917, 15.898], [0.445, 6.171, 17.521], [1.743, 9.54, 13.679], [3.946, 7.05, 14.726], [9.463, 6.756, 16.53], [6.216, 1.738, 13.675], [2.063, 8.525, 18.54]]}, "structure_after_r2SCAN": {"cell_angstrom": [10.5, 10.5, 29.0], "elements": "O O O O O O O O O Si O O Si Si O Si Si Si O O O O O O O Si O O O O O Si O O O O O O O O O O Si Si Si O Si O O O Si O O O Si Si O O Si Si Si O Si O Si Si O O Si O Si Si O Hf O O Hf Hf Hf O O Hf Hf O O O O Hf O O O O Hf Hf Hf Hf Hf O O O O Hf Hf O O O Hf O Hf O O O Hf Hf O O Hf O O Hf O Hf O O O Hf Hf O O O O O O Hf O O O O O O O O O O O O Y Al O O O Al Al O O O O Y O O Al Al Al O", "tags": "01101110110101000101001000100111001000011100110111111101000100000100111121112212122111121122111111222112222212221121222222121221111122122212111111111111111111111111", "positions_angstrom": [[2.528, 2.356, 7.974], [2.348, 8.512, 11.057], [0.177, 0.842, 14.625], [9.384, 2.866, 5.701], [2.095, 1.985, 12.506], [0.409, 3.942, 11.964], [9.836, 8.985, 13.657], [5.701, 1.542, 8.359], [4.395, 2.035, 10.663], [1.5, 7.544, 10.128], [9.777, 0.232, 5.97], [1.349, 6.043, 10.737], [1.121, 2.605, 8.748], [0.508, 9.743, 14.444], [4.651, 5.591, 5.431], [5.046, 5.304, 8.585], [5.757, 1.38, 6.746], [9.102, 8.734, 9.706], [10.267, 6.33, 7.786], [7.688, 2.745, 13.039], [6.161, 8.542, 8.088], [0.676, 4.146, 8.591], [3.939, 8.012, 13.07], [8.3, 8.687, 6.419], [2.06, 7.514, 8.572], [2.782, 2.344, 6.355], [3.725, 10.439, 11.994], [6.246, 7.569, 5.646], [6.214, 5.723, 7.554], [8.541, 9.595, 10.973], [10.483, 8.083, 10.125], [10.47, 5.377, 11.326], [2.756, 3.814, 5.667], [6.211, 10.37, 6.272], [7.172, 2.204, 10.437], [10.495, 1.789, 7.906], [9.468, 9.701, 8.425], [2.093, 6.323, 6.262], [4.251, 1.66, 6.133], [6.077, 8.844, 10.786], [1.232, 2.046, 10.215], [7.952, 7.572, 9.514], [6.706, 8.83, 6.592], [8.045, 3.649, 6.287], [2.961, 9.084, 12.457], [7.085, 0.51, 12.365], [3.29, 5.213, 6.25], [7.153, 8.513, 13.178], [0.66, 9.247, 15.991], [5.222, 6.598, 9.613], [3.677, 1.536, 12.058], [5.513, 3.993, 9.404], [9.687, 1.672, 11.716], [9.721, 6.281, 12.379], [1.117, 7.121, 7.3], [8.068, 1.848, 11.749], [1.428, 1.684, 5.706], [7.371, 4.934, 5.459], [9.78, 4.975, 8.553], [0.702, 2.391, 11.688], [6.162, 5.963, 5.948], [6.855, 2.518, 6.311], [9.676, 9.382, 6.854], [8.59, 4.231, 7.727], [10.389, 1.69, 6.274], [6.317, 7.824, 9.518], [3.717, 4.89, 7.78], [0.492, 8.458, 6.609], [6.982, 7.887, 14.702], [9.398, 5.125, 10.106], [5.674, 2.422, 9.726], [7.18, 9.402, 11.85], [3.658, 9.11, 23.313], [3.849, 4.184, 17.493], [7.169, 2.776, 19.604], [5.562, 5.407, 17.716], [1.908, 2.709, 22.883], [1.909, 7.958, 22.88], [10.487, 4.086, 17.666], [7.16, 6.669, 23.249], [3.908, 3.011, 15.895], [3.658, 5.294, 21.782], [5.409, 7.957, 22.881], [10.595, 0.256, 19.615], [6.604, 1.582, 15.228], [4.646, 2.072, 13.222], [7.207, 5.512, 19.676], [0.162, 0.045, 21.782], [0.135, 5.41, 19.608], [3.67, 5.889, 19.71], [0.156, 3.86, 23.306], [5.407, 9.425, 21.493], [2.0, 1.785, 19.175], [5.397, 1.56, 19.217], [5.466, 6.795, 19.165], [0.276, 9.47, 17.987], [7.14, 4.16, 18.148], [7.256, 7.962, 19.208], [0.159, 6.67, 23.249], [3.66, 1.42, 23.255], [1.909, 4.174, 21.491], [7.093, 9.408, 17.791], [3.575, 9.492, 17.124], [8.911, 9.428, 21.489], [1.911, 1.447, 21.301], [8.912, 6.699, 21.295], [8.908, 2.707, 22.876], [0.16, 9.112, 23.307], [8.872, 1.552, 19.186], [7.156, 3.858, 23.302], [5.405, 1.446, 21.295], [7.16, 1.418, 23.246], [8.988, 6.852, 19.18], [1.79, 6.7, 19.072], [5.408, 6.696, 21.297], [8.881, 0.283, 17.496], [5.407, 2.708, 22.876], [8.908, 4.177, 21.488], [8.914, 1.449, 21.293], [0.158, 5.293, 21.781], [1.911, 6.696, 21.297], [7.159, 0.042, 21.78], [10.589, 8.01, 19.462], [3.659, 3.861, 23.308], [2.842, 5.921, 17.429], [7.158, 5.294, 21.78], [3.659, 0.043, 21.786], [10.576, 2.733, 19.206], [5.716, 2.837, 17.511], [3.19, 8.047, 15.824], [1.91, 3.337, 17.619], [3.654, 0.398, 19.607], [1.912, 9.422, 21.489], [8.91, 7.96, 22.877], [7.156, 0.208, 19.562], [3.658, 6.669, 23.252], [0.159, 1.419, 23.252], [5.406, 4.175, 21.486], [5.095, 8.405, 18.038], [7.159, 9.11, 23.306], [3.788, 2.916, 19.173], [9.081, 8.138, 17.444], [8.659, 2.916, 17.533], [8.703, 5.5, 17.453], [8.381, 7.01, 14.919], [0.344, 6.732, 15.01], [8.91, 1.726, 15.626], [5.09, 1.614, 16.179], [5.748, 6.907, 14.819], [6.958, 9.056, 15.82], [5.499, 0.348, 17.518], [9.761, 7.262, 13.747], [1.956, 6.538, 15.913], [10.523, 3.211, 15.854], [2.984, 5.72, 14.766], [1.772, 0.605, 17.554], [3.731, 0.477, 15.741], [1.975, 1.984, 15.626], [0.55, 6.21, 17.288], [1.842, 9.567, 13.536], [4.048, 7.061, 14.51], [9.562, 6.79, 16.323], [6.289, 1.802, 13.558], [2.158, 8.556, 18.292]]}, "run_times": ["melt and quench of 2 cells with the learned potential PET-MAD, 64 runs (164 atoms): 2,008 to 5,995 s each on 4 vCPUs (AMD EPYC, Intel Xeon).", "r²SCAN relaxation, 128 runs (164 atoms): 88 to 833 s each on 16 vCPUs (AMD EPYC, Intel Xeon).", "HSE06 single point, 4 runs (164 atoms): 411 to 614 s each on 16 vCPUs (AMD EPYC)."]}